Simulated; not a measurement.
{"formula": "Ba2CaCuV2F14", "space_group": "C2/c", "property": "surface energy and band edges", "of": {"face": "(0 0 1)", "termination": "half a plane of Cu, with F at 0.22 Å beneath it as cut"}, "method": {"name": "r²SCAN+U (U = 1 eV on V) on a slab", "program": "dft"}, "notes": ["The cut leaves half of one plane on each side, and a face that ends in a whole plane can have very different values.", "The cut breaks 10.8 Ba–F (2.77 to 2.88 Å) and 8.1 Cu–F (1.89 to 2.41 Å) bonds per nm², for the two new faces together.", "In the slab, the orbitals that have a U started from the crystal's own filling. The free atoms were slightly shaken. The outer ions' other fillings weren't searched, and one may lie lower.", "The slab is bare and stoichiometric. A learned potential (PET-OMat) chose its cut and starting positions, from which r²SCAN+U relaxed it.", "The remaining notes are on the crystal's structure and ground state.", "r²SCAN+U can choose the wrong magnetic order, or give one to a crystal that really has none."], "caution": "Some of these results are doubtful; see the notes after them.", "structure": {"cell": {"a": 13.809, "b": 5.368, "c": 14.812, "beta": 91.93}, "sites": [["Ba", "8f", 0.1893, 0.4332, 0.1225], ["Ca", "4e", 0, 0.9202, 0.25], ["Cu", "4a", 0, 0, 0], ["V", "8f", 0.1208, 0.4769, 0.3761], ["F", "8f", 0.0085, 0.4263, 0.6553], ["F", "8f", 0.0522, 0.0668, 0.1167], ["F", "8f", 0.0839, 0.2876, 0.4852], ["F", "8f", 0.1218, 0.205, 0.292], ["F", "8f", 0.1379, 0.2377, 0.9547], ["F", "8f", 0.1597, 0.2976, 0.7761], ["F", "8f", 0.2473, 0.0905, 0.5941]], "relaxed_in": "r²SCAN+U (U = 1 eV on V)", "starting_structure": "a calculated one from the Materials Project", "slab": {"atoms": 80, "thickness_A": 14.8, "surface_cell": {"a": 5.37, "b": 13.81, "gamma": 90.0}}}, "values": {"surface_energy_J_per_m2": null, "ionisation_energy_eV": null, "electron_affinity_eV": null}, "ground_state": {"method": "r²SCAN+U", "program": "dft", "energy_above_hull_meV_per_atom": 0, "magnetic_order": "ferrimagnetic", "kind_of_order_is_decided_in_this_method": false}, "notes_on_the_results": {"notes": ["The slab, or the cell that it's set against, may not have kept the crystal's state of spins and orbitals, since the slab has under a quarter of that cell's gap. So its figures are unreliable, and none is given as a value.", "The remaining notes are on the crystal's structure and ground state.", "The magnetic order is undecided, since the lowest states are too close to rank with confidence.", "The crystal has moments on Cu, which has no U, and in our tests on such compounds the gap in r²SCAN+U was typically a third of HSE06's."], "on_the_method": {"known_error": "None applies, since it gives no value."}}, "run_times": {"this_property": ["The learned potential PET-OMat, first guess at the structure, which DFT may not use (40 atoms): 8 s on 4 vCPUs (AMD EPYC).", "The learned potential PET-OMat, screening and relaxations of candidate slabs, 5 runs: from 10 s (at most 96 atoms) to 15 min (at most 200 atoms, 13 faces) on 16 vCPUs (AMD EPYC), summing to 28 min.", "r²SCAN+U relaxation in a fixed cell, 13 runs (spin-polarised): from 2.2 min (40 atoms, 28 k-points, 6 steps) to 42 min (120 atoms, 14 k-points, cell with vacuum, 6 steps) on 16 vCPUs (Intel Xeon), summing to 3.4 h.", "r²SCAN+U relaxation in a fixed cell (120 atoms, 12 k-points, spin-polarised, cell with vacuum, 6 steps): 20 min on 32 vCPUs (Intel Xeon).", "r²SCAN+U single point, 16 runs (spin-polarised): from 35 s (40 atoms, 28 k-points) to 30 min (160 atoms, 8 k-points, cell with vacuum) on 16 vCPUs (Intel Xeon), summing to 2.3 h.", "r²SCAN+U single point, 2 runs (spin-polarised, cell with vacuum): 13 min (120 atoms, 33 k-points) and 56 min (160 atoms, 44 k-points) on 32 vCPUs (Intel Xeon).", "r²SCAN+U single point with band energies, 2 runs (spin-polarised): 22 s (40 atoms, 15 k-points, bands at 1 k-point) and 14 min (80 atoms, 24 k-points, bands at 29 k-points, cell with vacuum) on 16 vCPUs (Intel Xeon).", "HSE06 single point with band energies (40 atoms, 15 k-points, bands at 2 k-points, spin-polarised): 2.7 min on 32 vCPUs (Intel Xeon).", "Together these used 150 vCPU-hours.", "These runs were for 6 cuts of its faces together."]}}